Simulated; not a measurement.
{"formula": "ThOS", "space_group": "P4/nmm", "property": "elastic stiffness", "method": {"name": "r²SCAN, from the stresses under strains of about 1% with the atoms relaxed, at 0 K", "program": "dft", "known_error": "In our tests of r²SCAN on semiconductors and insulators without moments, the bulk modulus was typically 6% from the measured one (167 crystals), and the shear modulus 4%, mostly too high (57)."}, "notes": ["The constants are the independent ones, in Voigt's notation, with x along a and y in the plane of a and b.", "The first three moduli are a polycrystal's, as Hill's means of Reuss's and Voigt's bounds, and they give the sound speeds and the Debye temperature. The hydrostatic bulk modulus is a single crystal's, in the limit of zero pressure. The minimum conductivity is Cahill's estimate of what vibrations alone would carry in the same solid fully disordered, at high temperature, and isn't the crystal's.", "An elastically stable crystal can still have unstable vibrations.", "The values leave out spin–orbit coupling.", "The remaining notes are on the crystal's structure and ground state.", "The gap in r²SCAN is typically 20 to 30% too narrow, by our tests.", "With spin–orbit coupling a gap in r²SCAN is usually too narrow, so it needn't be nearer the real one than the gap without."], "values": {"bulk_modulus_GPa": 143, "shear_modulus_GPa": 68.3, "young_modulus_GPa": 177, "poisson_ratio": 0.29, "elastically_stable": true, "elastic_constants_GPa": {"C11": 245, "C12": 96.4, "C13": 105, "C33": 193, "C44": 68.5, "C66": 84.5}, "density_g_per_cm3": 8.68, "hydrostatic_bulk_modulus_GPa": 143, "bulk_modulus_bounds_GPa": [143, 144], "shear_modulus_bounds_GPa": [67.3, 69.3], "universal_anisotropy_index": 0.16, "bulk_over_shear_modulus": 2.1, "young_moduli_along_x_y_z_GPa": [179, 179, 128], "linear_compressibilities_along_x_y_z_per_TPa": [2.01, 2.01, 2.99], "longitudinal_sound_speed_km_per_s": 5.2, "transverse_sound_speed_km_per_s": 2.8, "mean_sound_speed_km_per_s": 3.13, "debye_temperature_K": 357, "minimum_lattice_thermal_conductivity_W_per_m_K": 0.88}, "measured": ["Measured: bulk modulus 201 GPa.", "Measured: density 8.78 g/cm³ (tetragonal).", "Measured: density 8.78 g/cm³ (PbFCl type, X-ray density)."], "structure": {"origin_choice": 2, "cell": {"a": 3.977, "c": 6.772}, "sites": [["Th", "2c", 0.25, 0.25, 0.1995], ["O", "2a", 0.75, 0.25, 0], ["S", "2c", 0.25, 0.25, 0.6393]], "relaxed_in": "r²SCAN", "starting_structure": "a measured one from the Crystallography Open Database"}, "ground_state": {"method": "r²SCAN", "program": "dft", "energy_above_hull_meV_per_atom": 0, "magnetic_order": "none"}, "run_times": {"this_property": ["r²SCAN relaxation in a fixed cell for the elastic constants, 4 runs (6 atoms, 150 k-points, 4 steps): 11 to 14 s each on 4 vCPUs (Intel Xeon), summing to 51 s."]}}